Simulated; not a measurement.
{"formula": "ScRu", "space_group": "Pm-3m", "property": "an error bar on a formation energy", "method": {"name": "BEEF-vdW's ensemble, starting from the crystal as relaxed in r²SCAN", "program": "VASP 6.6.1", "settings": {"compare": "elements"}, "run_in": "BEEF-vdW", "as_run": ["Energies in BEEF-vdW, by VASP. Each spread is one standard deviation over its ensemble of functionals, with the structures and densities held.", "The crystal was relaxed again in BEEF-vdW, without spin, as its ground state had no moments, and its volume grew by 2.3%."], "by_quantity": ["formation energy: BEEF-vdW, with its ensemble's spread"], "in_general": "The crystal, its elements and competing phases are relaxed in BEEF-vdW, a trained functional with an ensemble of variants (Wellendorff et al., 2012). Of our 124 nonmagnetic compounds, 65% had a measured enthalpy within one spread. BEEF-vdW's formation enthalpies were 0.18 eV per atom too shallow for insulators, 0.12 for carbides, nitrides and borides, and about right for intermetallics. The spread misses errors that all variants share, as in NiO. VASP gives the energies, their parts, forces and stresses, and ASE makes the ensemble's members from the parts. Our own scripts step the structures to their minima, take differences between phases, and work out the members' spread and shares."}, "notes": ["Energies in BEEF-vdW, by VASP. Each spread is one standard deviation over its ensemble of functionals, with the structures and densities held.", "It wasn't set against any competing phase."], "values": {"formation_energy_in_BEEF-vdW_in_eV_per_atom": -0.562, "spread_of_the_formation_energy_over_BEEF-vdW's_ensemble_in_eV_per_atom": 0.168}, "structure": {"cell": {"a": 3.193}, "sites": [["Sc", "1a", 0, 0, 0], ["Ru", "1b", 0.5, 0.5, 0.5]], "relaxed_in": "r²SCAN", "starting_structure": "a measured one from the Crystallography Open Database"}, "notes_on_the_results": {"notes": ["The crystal was relaxed again in BEEF-vdW, without spin, as its ground state had no moments, and its volume grew by 2.3%.", "Formation energy: −0.562 eV per atom, with a spread of 0.168, from hcp Sc (space group P6_3/mmc, ferromagnetic in BEEF-vdW, unlike the real metal) and hcp Ru (space group P6_3/mmc)."], "on_the_method": {"uncertainty_of_the_calculation": {"formation energy": "0.17 eV per atom"}}}, "run_times": {"this_calculation": ["VASP, BEEF-vdW single point (2 atoms, 128 k-points, light settings): 10 s on 16 vCPUs (AMD EPYC).", "The learned potential PET-OMat, finite-difference Hessian to precondition DFT's relaxation, 2 runs (2 atoms): 11 to 12 s each on 4 vCPUs (AMD EPYC).", "VASP, BEEF-vdW relaxation, 2 runs (2 atoms, 3 steps): 36 s (1,458 k-points) and 52 s (3,456 k-points) on 16 vCPUs.", "VASP, BEEF-vdW single point with its error ensemble, 3 runs (2 atoms): from 26 s (4,719 k-points) to 95 s (2,560 k-points, spin-polarised) on 16 vCPUs, summing to 2.7 min.", "Together these used 70 vCPU-minutes."]}}